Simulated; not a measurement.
{"formula": "CaGeF6", "space_group": "P312", "property": "band gap under pressure", "method": {"name": "r²SCAN, from cells of slightly less and more volume with the shape and atoms relaxed, at 0 K", "program": "dft", "known_error": "In our tests of r²SCAN on nine mostly stiff crystals without moments, the gap's dE/d ln V was on average 1.0 eV from the measured one and its dE/dP 7 meV per GPa, though a soft crystal's error per GPa can be many times that."}, "notes": ["The remaining notes are on the crystal's structure and ground state.", "The gap of a halide in r²SCAN is typically 25 to 35% too narrow, by our tests."], "caution": "The crystal's structure or ground state is in some doubt; see the notes after the results.", "values": {"gap_slope_with_pressure_meV_per_GPa": 69.9, "gap_slope_with_log_volume_eV": -3.08, "least_direct_gap_slope_with_log_volume_eV": -3.18, "hydrostatic_bulk_modulus_GPa": 44.0}, "structure": {"cell": {"a": 5.081, "c": 4.849}, "sites": [["Ca", "1a", 0, 0, 0], ["Ge", "1d", "1/3", "2/3", 0.5], ["F", "6l", 0.0474, 0.3768, 0.2833]], "relaxed_in": "r²SCAN", "starting_structure": "a calculated one from the Alexandria database"}, "ground_state": {"method": "r²SCAN", "program": "dft", "energy_above_hull_meV_per_atom": 7, "band_gap_eV": 7.41, "magnetic_order": "none"}, "notes_on_the_results": {"notes": ["With 2% less and more volume (steps of 0.02 in ln V), and the shape and atoms relaxed, the pressure changes by +0.91 and −0.85 GPa, which is a bulk modulus of 44.0 GPa. Each 1% of volume changes a by 0.47% and c by 0.07%.", "The r²SCAN gap changes by +60 meV when squeezed and by −63 meV when stretched, so dE/d ln V is −3.08 eV and dE/dP is 69.9 meV per GPa.", "The least direct gap changes by +62 meV when squeezed and by −66 meV when stretched, so its dE/d ln V is −3.18 eV and its dE/dP is 72.3 meV per GPa.", "The remaining notes are on the crystal's structure and ground state.", "The crystal lies 7 meV per atom above another structure of this formula, one built by analogy with a form of CaSnF₆, in space group R-3."]}, "run_times": {"this_property": ["r²SCAN relaxation in a fixed cell, 5 runs (8 atoms, 8×8×8 k-mesh): from 6 s (2 steps) to 22 s (3 steps) on 16 vCPUs, summing to 51 s.", "r²SCAN single point with band energies, 3 runs (8 atoms, 96 k-points, bands at 34 k-points): 10 s each on 4 vCPUs (Intel Xeon), summing to 30 s.", "Together these used 16 vCPU-minutes."]}}